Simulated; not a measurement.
{"formula": "Ti2Ir2BiAs", "space_group": "Pm", "property": "point defect", "of": {"defect": "Te on As's site", "site": ["As", "1b", 0.6203, 0.5, 0.39]}, "method": {"name": "HSE06 supercell at one k-point, with the atoms held where r²SCAN left them after a search in PBEsol, and corrected for its size", "program": "VASP 6.6.1, with our DFT code for the band gap and the permittivities, and pydefect 0.10.1 for the correction"}, "notes": ["Only the nearest neighbours are listed, so longer bonds may be left out.", "The remaining notes are on the crystal's structure and ground state.", "With spin–orbit coupling a gap in r²SCAN is usually too narrow, so it needn't be nearer the real one than the gap without."], "caution": "Some of these results are doubtful; see the notes after them.", "values": {"host_band_gap_eV": 1.24, "stable_charges": [1, 0], "further_charges_may_be_stable": true, "transition_levels": [{"charges": "+1/0", "above_valence_band_eV": 1.07, "below_conduction_band_eV": 0.17}]}, "structure": {"cell": {"a": 10.539, "b": 4.289, "c": 10.606, "beta": 109.55}, "sites": [["Ti", "1a", 0, 0, 0], ["Ti", "1a", 0.2403, 0, 0.7553], ["Ti", "1a", 0.489, 0, 0.5099], ["Ti", "1a", 0.748, 0, 0.2739], ["Ti", "1b", 0.1194, 0.5, 0.3985], ["Ti", "1b", 0.3729, 0.5, 0.1353], ["Ti", "1b", 0.6128, 0.5, 0.8787], ["Ti", "1b", 0.8736, 0.5, 0.635], ["Ir", "1a", 0.0018, 0, 0.7563], ["Ir", "1a", 0.238, 0, 0.5174], ["Ir", "1a", 0.5071, 0, 0.2729], ["Ir", "1a", 0.7437, 0, 0.0078], ["Ir", "1b", 0.1239, 0.5, 0.1172], ["Ir", "1b", 0.3595, 0.5, 0.8732], ["Ir", "1b", 0.604, 0.5, 0.6242], ["Ir", "1b", 0.8728, 0.5, 0.4009], ["Bi", "1a", 0.2441, 0, 0.2622], ["Bi", "1a", 0.4926, 0, 0.0118], ["Bi", "1a", 0.7433, 0, 0.7555], ["Bi", "1b", 0.8746, 0.5, 0.1407], ["As", "1a", 0.9938, 0, 0.5134], ["As", "1b", 0.1202, 0.5, 0.8783], ["As", "1b", 0.3651, 0.5, 0.6342], ["As", "1b", 0.6203, 0.5, 0.39]], "relaxed_in": "r²SCAN", "starting_structure": "a calculated one from the Open Quantum Materials Database"}, "ground_state": {"method": "r²SCAN", "program": "our DFT code", "energy_above_hull_meV_per_atom": 69, "magnetic_order": "none"}, "notes_on_the_results": {"notes": ["Charges from +1 to −1 were calculated, in a supercell of 72 atoms whose images lie 10.5 Å apart. There, at one mean-value k-point, away from Γ, VASP relaxed twelve defect structures with PBEsol, and then, with r²SCAN, the best at each charge that the defect held. A relaxation stops, often at its first step in the second functional, once it is predicted to gain under 4 meV more in the first or 8 meV in the second, and that gain is counted. One that runs out of steps may have up to 50 meV left. The size correction (after Kumagai and Oba) uses a static permittivity of 27. Of three sites it is on the one that is lowest at a charge of +1, by 0.06 and 0.24 eV in PBEsol. Its other charges were started only there, and on another site its levels may differ. Of the four sites that As has, only three were calculated.", "VASP then ran HSE06 on two of the defect's structures and on the perfect cell, with the atoms held. Those are the states that were stable in r²SCAN or might become so, and the hybrid hasn't tested any other charge. The valence-band top is the perfect cell's highest level, moved by r²SCAN's step from its k-point to the true top, and the gap of 1.2 eV is HSE06's by our DFT code. These values leave out spin–orbit coupling, which narrows the ground state's gap by 0.12 eV.", "As the Fermi level rises through the gap, the defect's charge goes from +1 to 0. (+1/0) lies 1.07 eV above the valence-band top and 0.17 eV below the conduction-band bottom. No negative state was found to be stable in the gap.", "Counting from the valence-band top, the study from r²SCAN's energies, in the same gap, has (+1/0) at 1.18 eV.", "At a charge of +1, it has 4 Ir at 2.63 to 2.68 Å and 6 Ti at 3.07 to 3.14 Å, where As had 4 Ir at 2.55 to 2.62 Å and 6 Ti at 3.01 to 3.06 Å. At a charge of 0, with one unpaired electron and 76% of the atoms' spin on one Ti, it has 4 Ir at 2.63 to 2.68 Å and 6 Ti at 3.07 to 3.13 Å, where As had 4 Ir at 2.55 to 2.62 Å and 6 Ti at 3.01 to 3.06 Å.", "At a charge of −1 the extra electrons spread widely from each of the search's usual starting structures that settled in PBEsol, whose conduction band lies too low. So four distorted starting structures were relaxed again at a k-point where that band lies 0.20 eV higher. None gave a settled structure with those electrons localised in the gap. A DX centre isn't ruled out.", "The remaining notes are on the crystal's structure and ground state.", "The ground state's band edges weren't searched for again with spin–orbit coupling, so its gap with that may be too wide.", "Spin–orbit coupling narrows the gap in r²SCAN little, if at all. In our tests on such compounds of Pb, Bi or Po, that gap was typically 20 to 30% narrower than HSE06's, which may itself be too wide."], "on_the_method": {"known_error": "Twenty donors' levels were 0.13 eV from measured ones on average, but the eight deeper than 0.1 eV were 0.3 off and the worst 1.2."}}, "run_times": {"this_property": ["Our DFT code, r²SCAN single point (24 atoms, 24 k-points): 58 s on 4 vCPUs (Intel Xeon).", "Our DFT code, HSE06 single point with band energies (24 atoms, 48 k-points, bands at 1 k-point): 7.2 min on 32 vCPUs (Intel Xeon).", "Our DFT code, r²SCAN single point with band energies (24 atoms, 48 k-points, bands at 4 k-points): 12 s on 16 vCPUs (AMD EPYC).", "Our DFT code, r²SCAN DFPT Γ-point phonons, permittivity and Born charges with their ground state (24 atoms, 63 k-points, 250-point k-mesh for the density and further k-points of its own for the field's response): 12 min on 16 vCPUs (AMD EPYC).", "pydefect, finite-size charge corrections, 12 runs: 2 to 4 s each on 4 vCPUs (AMD EPYC), summing to 34 s.", "Its runs, timed or not, include those on the perfect crystal, and the semilocal search for the defect's structures."]}}